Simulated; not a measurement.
{"material": "amorphous Si₇₁Zr₂₃P₆ oxide", "nominal_atomic_percent": {"O": 67.0, "P": 1.98, "Si": 23.43, "Zr": 7.59}, "how_its_cells_were_made": "The learned potential PET-MAD-S 1.6 cooled 6 melts of about 100 atoms (starting temperature 3800 to 4500 K) at 85 to 98 K/ps, with its pressure corrected to DFT's, to 45% of their starting temperature, and then to 300 K in a few ps. VASP, in r²SCAN+rVV10 without spin, then relaxed each glass's atoms and volume at 0 K. Springs kept the hot anions from pairing. So fast a quench leaves more disorder than a real glass has, and the composition may really crystallise or unmix.", "cell": "Number 3 of 6. One cell's values scatter about the glass's.", "atoms_in_the_cell": {"O": 67, "P": 2, "Si": 23, "Zr": 8}, "structure": {"method": "A learned potential's quench, last relaxed in r²SCAN+rVV10 by our DFT code.", "cubic_cell_side_angstrom": 11.112, "positions_angstrom": {"O": [[4.18, 10.49, 6.84], [1.08, 7.7, 10.47], [6.77, 0.55, 10.12], [7.46, 2.53, 5.31], [7.03, 0.1, 6.15], [0.4, 5.47, 6.6], [0.28, 1.55, 10.94], [10.51, 5.78, 8.91], [10.75, 8.93, 1.18], [3.8, 6.51, 2.0], [3.06, 1.71, 6.94], [0.64, 0.29, 5.71], [0.13, 3.51, 8.16], [9.27, 0.07, 0.06], [10.0, 1.56, 2.07], [9.46, 1.91, 9.27], [7.96, 5.8, 9.5], [5.56, 2.18, 7.02], [1.94, 8.31, 2.32], [3.98, 3.34, 8.84], [8.62, 5.7, 5.25], [7.88, 11.04, 2.33], [2.88, 2.42, 0.07], [5.9, 5.19, 1.7], [5.22, 1.26, 4.54], [6.95, 9.28, 0.53], [7.12, 7.3, 2.97], [8.71, 4.02, 7.76], [3.83, 7.11, 7.35], [3.9, 4.21, 6.35], [4.04, 4.83, 10.97], [3.62, 3.82, 2.21], [5.17, 10.11, 3.14], [6.27, 5.01, 7.64], [4.73, 10.38, 0.04], [8.87, 7.37, 7.56], [2.25, 6.56, 4.23], [9.34, 9.87, 6.5], [10.3, 7.77, 4.94], [10.85, 3.85, 1.09], [1.45, 2.19, 2.19], [9.75, 3.35, 4.46], [10.79, 10.78, 9.01], [10.28, 6.37, 0.76], [9.73, 1.91, 6.68], [0.65, 10.38, 3.19], [10.44, 5.46, 3.25], [3.48, 8.84, 9.27], [4.03, 0.66, 9.0], [0.88, 8.09, 7.59], [1.78, 10.41, 0.76], [6.24, 7.72, 6.39], [1.44, 5.72, 1.82], [3.92, 1.2, 2.25], [7.87, 9.35, 4.5], [5.74, 5.58, 4.37], [9.57, 7.94, 10.02], [7.93, 4.71, 3.01], [9.11, 0.65, 4.6], [7.07, 3.25, 9.54], [6.18, 9.32, 9.09], [2.03, 10.82, 8.11], [2.95, 11.07, 4.3], [5.31, 2.53, 11.11], [7.8, 2.12, 0.78], [1.8, 5.3, 8.68], [1.54, 9.16, 5.45]], "P": [[0.44, 5.02, 8.05], [3.34, 0.36, 7.67]], "Si": [[6.67, 5.74, 3.03], [11.0, 5.31, 1.74], [7.43, 4.52, 8.63], [6.79, 2.09, 10.64], [9.16, 6.77, 8.99], [4.33, 0.32, 3.55], [1.46, 10.56, 4.59], [8.37, 10.59, 5.42], [0.1, 2.28, 1.29], [8.7, 0.88, 1.36], [4.06, 3.28, 10.43], [9.04, 2.14, 5.22], [4.15, 2.95, 7.28], [6.27, 1.5, 5.74], [2.99, 2.4, 1.73], [2.34, 6.79, 2.63], [6.23, 10.16, 10.5], [4.33, 5.08, 1.45], [10.26, 0.73, 10.08], [10.71, 7.76, 0.06], [0.99, 9.53, 1.86], [9.74, 2.81, 7.99], [9.17, 4.8, 4.03]], "Zr": [[0.17, 10.11, 7.17], [2.19, 7.35, 8.86], [5.06, 8.78, 7.61], [6.88, 9.32, 2.53], [5.13, 5.81, 6.24], [0.89, 7.22, 5.54], [3.02, 10.5, 10.34], [8.41, 7.61, 5.66]]}}, "density": {"method": "The volume that VASP's r²SCAN+rVV10 gave after the learned potential's quench.", "known_error": "It was 4% from the measured density (root mean square) in 45 oxide glasses and dense films.", "g_per_cm3": 3.04}, "thermal_conductivity": {"method": "Calculated by the harmonic theory of Allen and Feldman, in r²SCAN+rVV10 without spin, by our plane-wave PAW DFT code. That relaxed the cell's atoms again at its volume, to 0.003 eV/Å, and found its force constants by perturbation theory, at 500 eV and Γ. They were interpolated to 4×4×4 wavevectors, with the long-ranged forces of the Born charges. A mode's diffusivity sums its couplings to the others by the heat flux, and we gave that sum's delta function a Gaussian's standard deviation of 1.4 meV, which is four spacings of the lower half of the modes. The modes have Bose–Einstein statistics, and the structure is frozen at every temperature. Anharmonicity, the long free paths of sound waves, any electrons' heat and a film's interfaces are left out.", "known_error": "It usually reads low, and it failed its check on films. For about 55 bulk oxide glasses at room temperature, it gave a median 0.8 of the measured value, and 0.65 to 1.1 for eight in ten. About a quarter of those were measured as diffusivities, which we multiplied by our own heat capacities. For 19 oxide and nitride films the median was 0.8 too, but that range was 0.5 to 1.6, and it predicted the changes between one laboratory's films no better than assuming none. In–Zn and In–Ga–Zn oxides read 0.45 to 0.75, and no oxide of Hf or Zr could be checked. Other temperatures are nearly unchecked, and the cold values can be much lower still, as Si₃N₄'s was at 100 K.", "at_300_k_w_per_m_k": 0.751, "along_x_y_and_z_at_300_k_w_per_m_k": [0.73, 0.786, 0.735], "by_temperature_w_per_m_k": {"100 K": 0.397, "150 K": 0.534, "200 K": 0.629, "250 K": 0.698, "300 K": 0.751, "400 K": 0.825, "500 K": 0.873, "600 K": 0.905}}, "dielectric_response": {"method": "Perturbation theory in r²SCAN+rVV10 by our DFT code, on a shifted 2×2×2 mesh, with the ions' part from the harmonic modes at Γ. One soft mode can dominate that part in a cell.", "known_error": "These weren't themselves checked against measurements. In 356 oxide cells both constants were a median 2% above those of a method in VASP, whose static constant erred by about 25% against measured oxides. That one was 1.6 to 1.8 times too high for five of nine films with much La or Zr, and only 0.4 to 0.6 of the four highest measured constants, those of Nb₂O₅, SrTa₂O₆, LaLuO₃ and a bismuth borate.", "electronic_dielectric_constant": 2.68, "static_dielectric_constant": 6.81, "mean_born_charges_e": {"O": -1.8, "P": 3.52, "Si": 3.4, "Zr": 4.4}}, "run_times": ["r²SCAN+rVV10 relaxation, perturbation theory with a field and Allen–Feldman sums in our DFT code (100 atoms): 442 s on 16 vCPUs (AMD EPYC)."]}